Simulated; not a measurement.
{"formula": "Sr2CaNbO6", "space_group": "C2/m", "property": "magnetic moments under pressure", "method": {"name": "r²SCAN, from cells of slightly less and more volume with the shape and atoms relaxed, at 0 K", "program": "dft", "known_error": "In our tests of r²SCAN on three strongly magnetic metals, the net moment's fall with pressure was within 12% of the measured one in two of them, but three times too small in YFe₂, and in 29 crystals whose d ln m/d ln V was 1 or more, another meta-GGA found no magnetic order in half, and typically differed by a factor of two in the rest."}, "notes": ["The remaining notes are on the crystal's structure and ground state.", "r²SCAN can give a metal moments that are too large, or that the real one lacks, and can choose the wrong order."], "caution": "Some of these results are doubtful; see the notes after them.", "values": {"log_moment_slope_with_log_volume": 0.3, "hydrostatic_bulk_modulus_GPa": 111}, "structure": {"cell": {"a": 10.099, "b": 5.891, "c": 5.895, "beta": 124.73}, "sites": [["Sr", "4i", 0.2471, 0, 0.7287], ["Ca", "2a", 0, 0, 0], ["Nb", "2d", 0, 0.5, 0.5], ["O", "4i", 0.2719, 0, 0.1738], ["O", "8j", 0.0555, 0.2646, 0.3262]], "relaxed_in": "r²SCAN", "starting_structure": "a calculated one from the Alexandria database"}, "ground_state": {"method": "r²SCAN", "program": "dft", "energy_above_hull_meV_per_atom": 109, "magnetic_order": "ferromagnetic"}, "notes_on_the_results": {"notes": ["With 2% less and more volume (steps of 0.02 in ln V), and the shape and atoms relaxed, in the same magnetic order, the pressure changes by +2.33 and −2.12 GPa, which is a bulk modulus of 111 GPa. Each 1% of volume changes a by 0.32%, b by 0.42% and c by 0.18%, and the angles too.", "The integral of the spin density's size, which is 0.12 μB per atom, changes by −0.61% when squeezed and by +0.58% when stretched, so d ln m/d ln V is 0.30. The net moment doesn't change.", "Its elastic constants didn't settle whether the structure is mechanically stable, and these results are for it with its symmetry kept.", "The remaining notes are on the crystal's structure and ground state.", "The crystal's carriers and moments are those of holes in its anions' p bands. A functional without exact exchange spreads such holes too far, and so can a hybrid on the same symmetric structure. A real crystal would probably trap them, on single anions or in bonds between two, and not be a magnetic metal."]}, "run_times": {"this_property": ["r²SCAN relaxation in a fixed cell, 9 runs (10 atoms, 576 k-points, spin-polarised): from 29 s (2 steps) to 61 s (4 steps) on 16 vCPUs (Intel Xeon), summing to 7.4 min."]}}